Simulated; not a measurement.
{"formula": "ZrFe6Ge4", "space_group": "R-3m", "property": "Bader charges", "method": {"name": "r²SCAN, with Bader's analysis of the density", "program": "our DFT code", "known_error": "In our tests on over 100 crystals, our DFT code's and VASP's mean charges of an element differed by 0.01 e in the median, and by about 0.3 e at most, in perchlorates, where our DFT code's match a calculation with all the electrons."}, "notes": ["Sites are numbered by element in the order of the structure's list, and are given only where an element's atoms differ by 0.05 e or more.", "A Bader charge is not an oxidation state: in a salt it's usually smaller, and in an alloy it also counts how the atoms share the space.", "Our own script averages the atoms' charges, and gives any maximum of the density on a bond between two like atoms of a non-metal or metalloid to those atoms.", "Electrons between the atoms, as in an electride, count as an atom's unless the density has a maximum there.", "The remaining notes are on the crystal's structure and ground state.", "r²SCAN puts the magnetic metals Cr, Fe and Co too low in energy beside many of their compounds, so one that has been made can seem unstable, most of all where that element is among its competing phases.", "r²SCAN can give a metal moments that are too large, or that the real one lacks, and can choose the wrong order."], "values": {"mean_charges_e": {"Zr": 1.49, "Fe": 0.21, "Ge": -0.69}, "charges_of_unlike_sites_e": {"Ge1": -0.67, "Ge2": -0.72}, "mean_basin_volumes_Å3": {"Zr": 13.9, "Fe": 11.6, "Ge": 16.7}}, "structure": {"cell": {"a": 5.095, "c": 20.052}, "sites": [["Zr", "3a", 0, 0, 0], ["Fe", "18h", 0.1631, 0.8369, 0.4367], ["Ge", "6c", 0, 0, 0.131], ["Ge", "6c", 0, 0, 0.3329]], "relaxed_in": "r²SCAN", "starting_structure": "a calculated one from the Materials Cloud three-dimensional crystals database, as copied in the data set Massive Atomic Diversity"}, "ground_state": {"method": "r²SCAN", "program": "our DFT code", "energy_above_hull_meV_per_atom": 4, "magnetic_order": "antiferromagnetic"}, "run_times": {"this_property": ["Our DFT code, r²SCAN single point with Bader charges (22 atoms, 392 k-points, spin-polarised): 35 s on 16 vCPUs (AMD EPYC)."]}}